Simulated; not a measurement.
{"formula": "LaSc4In5", "space_group": "P4/mmm", "property": "relaxed structure and formation energy", "method": {"name": "r²SCAN", "program": "dft", "known_error": "On alloys and other crystals with few anions or none in our tests, it missed measured formation enthalpies by 0.05 eV per atom and volumes by 1.5% on average. Its competing phases and elements may have used any of our builds. Put on one zero, their energies agreed within 0.13 meV per atom in nine of ten, but about one magnetic run in fifty ended in another state."}, "notes": ["A learned potential took the relaxation's first steps, and DFT finished it. No distortion of lower symmetry was looked for, except any that an order of spins or orbitals brings, so the crystal may be unstable against one.", "The hull is built from a list of measured and predicted phases of these elements, in the same method. Most of those were relaxed by a learned potential and then loosely by DFT, which in a few left the potential's cell as it was.", "In our tests the cohesive energies of 22 transition metals missed by 0.4 eV per atom on average, and a compound carries its elements' errors in proportion.", "The states at the Fermi level are averaged over about 0.1 eV.", "A label such as Sc1 counts that element's sites, in the structure's order.", "The formation energy is relative to double hcp La, hcp Sc (ferromagnetic in r²SCAN, unlike the real metal; the moments lower that metal by about 40 meV per Sc atom) and tetragonal In.", "Our list of phases has no other structure of this formula, so none was compared."], "structure": {"cell": {"a": 3.631, "c": 18.149}, "sites": [["La", "1a", 0, 0, 0], ["Sc", "2g", 0, 0, 0.2176], ["Sc", "2g", 0, 0, 0.406], ["In", "1d", 0.5, 0.5, 0.5], ["In", "2h", 0.5, 0.5, 0.1239], ["In", "2h", 0.5, 0.5, 0.3118]], "relaxed_in": "r²SCAN", "before_relaxation": {"source": "a calculated one from the Alexandria database", "space_group": "P4/mmm", "cell": {"a": 3.624, "c": 18.332}, "sites": [["La", "1a", 0, 0, 0], ["Sc", "2g", 0, 0, 0.217], ["Sc", "2g", 0, 0, 0.4061], ["In", "1d", 0.5, 0.5, 0.5], ["In", "2h", 0.5, 0.5, 0.1224], ["In", "2h", 0.5, 0.5, 0.3116]]}}, "values": {"formation_energy_eV_per_atom": -0.534, "energy_above_hull_meV_per_atom": 42, "cohesive_energy_eV_per_atom": 3.74, "band_gap_eV": 0.0, "states_at_fermi_level_per_eV_per_atom": 0.55, "unenhanced_sommerfeld_coefficient_mJ_per_K2_per_mol_of_atoms": 1.3, "density_g_per_cm3": 6.2, "volume_Å3_per_atom": 23.93, "magnetic_order": "none", "dimensions_of_bonding": 3, "is_polar": false, "nearest_neighbours_Å": {"Sc–In": 3.08, "La–In": 3.41}, "neighbours": {"La": "8 In at 3.41 Å and 4 La at 3.63 Å", "Sc1": "8 In at 3.08 Å and 5 Sc (1 at 3.42 and 4 at 3.63 Å)", "Sc2": "8 In at 3.08 Å and 6 Sc (1 at 3.41, 1 at 3.42 and 4 at 3.63 Å)", "In1": "8 Sc at 3.08 Å and 6 In (2 at 3.42 and 4 at 3.63 Å)", "In2": "4 Sc at 3.08 Å, 5 In (1 at 3.41 and 4 at 3.63 Å) and 4 La at 3.41 Å", "In3": "8 Sc at 3.08 Å and 6 In (1 at 3.41, 1 at 3.42 and 4 at 3.63 Å)"}, "shortest_distances_of_other_pairs_Å": {"La–Sc": 3.95}, "lowest_mixture_of_other_formulas": [{"formula": "ScIn", "space_group": "P4/mmm", "share_of_atoms": 0.8, "formation_energy_eV_per_atom": -0.556, "structure_is_from": "the Materials Project"}, {"formula": "LaIn", "space_group": "I4/mmm", "share_of_atoms": 0.2, "formation_energy_eV_per_atom": -0.66, "structure_is_from": "our own calculations"}], "energy_above_that_mixture_meV_per_atom": 42}, "notes_on_the_results": {"notes": ["The relaxed crystal is itself among the listed phases, one from Alexandria.", "No lower state came from starting with parallel or opposed spins. The first, coarse run had moments, which died in the relaxation."]}, "run_times": {"relaxation_and_ground_state": ["The learned potential PET-MAD, first guess at the structure, which DFT may not use (10 atoms): 11 s on 4 vCPUs (AMD EPYC).", "r²SCAN single point, 11 runs: from 9 s (10 atoms, 128 k-points, light settings) to 36 s (20 atoms, 64 k-points, spin-polarised, light settings) on 4 vCPUs (AMD EPYC), summing to 3.6 min.", "r²SCAN single point, 3 runs (20 atoms, spin-polarised, light settings): from 13 s (81 k-points) to 31 s (98 k-points) on 16 vCPUs (AMD EPYC), summing to 70 s.", "r²SCAN relaxation, 2 runs (10 atoms, 162 k-points, spin-polarised, 6 steps): 28 to 35 s each on 16 vCPUs (AMD EPYC).", "r²SCAN single point with band energies (10 atoms, 256 k-points, bands at 124 k-points): 11 s on 16 vCPUs (AMD EPYC).", "Together these used 54 vCPU-minutes."]}}